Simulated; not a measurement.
{"formula": "NbV3Cr4", "space_group": "P4/mmm", "property": "plasma frequency and Fermi velocity", "method": {"name": "r²SCAN", "program": "The DFT code and BoltzTraP2 26.3.1", "known_error": "In our tests on 28 metals, its plasma frequencies missed the measured ones by 13% in the median and were mostly too high, most of all in the magnets Fe and FeSn, at 1.7 and 2.6 times the measured."}, "notes": ["BoltzTraP2 interpolated the bands from 189 irreducible k-points. The sums over the Fermi surface are at 300 K, without spin–orbit coupling. The plasma frequency is Drude's, unscreened. All electrons are taken to have one mean free path λ, which isn't calculated. Correlations that make electrons heavier are left out.", "These are the figures of the magnetic order that is given, and can change much with that order.", "The remaining notes are on the crystal's structure and ground state.", "r²SCAN puts the magnetic metals Cr, Fe and Co too low in energy beside many of their compounds, so one that has been made can seem unstable, most of all where that element is among its competing phases.", "r²SCAN can give a metal moments that are too large, or that the real one lacks, and can choose the wrong order."], "structure": {"cell": {"a": 4.232, "c": 6.023}, "sites": [["Nb", "1a", 0, 0, 0], ["V", "1b", 0, 0, 0.5], ["V", "1c", 0.5, 0.5, 0], ["V", "1d", 0.5, 0.5, 0.5], ["Cr", "4i", 0, 0.5, 0.2585]], "relaxed_in": "r²SCAN", "starting_structure": "a calculated one from the Alexandria database"}, "values": {"plasma_frequency_eV": 5.63, "rms_fermi_velocity_1e5_m_per_s": 4.19, "resistivity_times_mean_free_path_1e-16_ohm_m2": 7.19, "lowest_plasma_frequency_eV": 5.57, "highest_plasma_frequency_eV": 5.66, "resistivity_times_mean_free_path_along_best_axis_1e-16_ohm_m2": 7.02, "resistivity_times_mean_free_path_along_worst_axis_1e-16_ohm_m2": 7.55, "spin_polarisation_of_current_percent": -22}, "ground_state": {"method": "r²SCAN", "program": "dft", "energy_above_hull_meV_per_atom": 101, "magnetic_order": "ferrimagnetic"}, "notes_on_the_results": {"notes": ["The plasma frequency is 5.66 eV in the ab plane and 5.57 along c, with a root mean square of 5.63.", "The resistivity times λ is 7.02 × 10⁻¹⁶ Ω m² in the ab plane and 7.55 along c, with a harmonic mean of 7.19.", "The mean plasma frequency is 3.52 eV for the majority spin and 4.39 eV for the minority spin, which add in squares. In these sums the two spins have 0.12 and 0.81 states per eV and atom, with root-mean-square velocities of 7.16 and 3.51 × 10⁵ m/s. With one relaxation time, the current's spin polarisation is 22%, in favour of the minority spin."]}, "run_times": {"this_property": ["r²SCAN single point with band energies, 3 runs (8 atoms, 810 k-points, spin-polarised): from 8 s (bands at 75 k-points) to 14 s (bands at 320 k-points) on 16 vCPUs (AMD EPYC), summing to 36 s.", "BoltzTraP2, band interpolation and Boltzmann transport, 2 runs (8 atoms, 16 bands): 9 s (75 irreducible k-points) and 9 s (189 irreducible k-points) on 4 vCPUs (AMD EPYC).", "Together these used 11 vCPU-minutes."]}}